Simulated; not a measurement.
{"material": "ZrO2, as a (011) film at -1% biaxial strain", "series": ["ZrO2, in a cell of 32 formula units, as a film at -1% strain: the film's plane changes", "Fluorite oxides, in a cell of 32 formula units, as a (011) film at -1% strain: the host changes", "ZrO2, in a cell of 32 formula units, as a (011) film: the strain changes"], "method": "Plane-wave PAW DFT in our DFT code, with static nuclei, in a neutral periodic cell of 32 formula units, Zr32O64. Structures were searched with the learned potential PET-MAD, which also proposed the steps, and relaxed on r²SCAN+rVV10's forces at the k-point (¼, ¼, ¼). Values in r²SCAN, PBEsol and LDA are each relaxed again in that functional, on its own lattice, and HSE06's are single points on the r²SCAN+rVV10 structures. Energies, gaps and charges are taken on four k-points that include Γ, after a search for lower electronic states, which also tries spin in the main method, and in the others if the gap is narrow. A gap is between the last filled and the first empty level there, a defect's included. The smooth cutoff is centred at 570 eV, or 510 eV in HSE06. The film is a bulk cell with no surfaces, whose plane is held at this strain from the same composition's stress-free polar phase (positive is tensile). It can stretch and shear out of that plane. The polar phase's long axis is a, its polar and spacer layers alternate along b, and its polar axis is c. Space groups are those of the pure oxides. Each phase was tested for a plateau by relaxing its atoms further, towards 0.001 eV/Å, and then its cell if they moved, and any fall of over 0.5 meV per formula unit was kept. Coordinations are Hoppe's effective ones, with their weighted bond lengths. Each rival phase is clamped to the same plane, in the lowest of the orientations that fit it best. The polar phase has the film's named orientation, and is listed again in its own lowest one, which is the fair match for its rivals. Lattices are in the first one's axes. The other methods keep the main one's orientations, which needn't be their lowest, as the functionals differ in how far they favour a denser one. A phase that wasn't found may last in an orientation that fits less well. Two cells' levels are lined up by the mean electrostatic potential at their O atoms. There is no vibrational, surface or interface energy.", "known_errors": ["The checks against measurements give mean differences, for r²SCAN+rVV10 unless another method is named. Our marks were set beforehand. A value's is in brackets, and changes between compositions or stresses have to be within 50% of their size, with 80% going the right way.", "The polar phase's lattice constants, against measured ones of HfO2 with Ce, Y or Zr and of ZrO2: 0.6% off on 16 values (mark 1%). This met our marks.", "The HSE06 gap, against a film of Hf0.5Zr0.5O2: 6% too high on 1 value (mark 10%). This met our marks.", "The tetragonal phase's energy over the monoclinic's at 0 K, against the heats of that change in hot HfO2 and ZrO2: 28% too high on 2 values (mark 30%); the change is 98% off. This missed our marks.", "Whether the dopants with which one lab found a high remanent polarisation (Y, La, Sr, Ba, Nd, Sm and Er) favour polar over monoclinic HfO2, at 6.25%, more than those with a low one (Al, Ga, In, Mg, Co and Ni): 42 of 42 pairs go the right way. This met our marks. The order within either group wasn't tested.", "Which way HfO2's phases move with more Y, Sr, Ba, Mg or Ce, against experiment: 5 of 6 go the right way. This met our marks. The wrong one is Mg's.", "Other dopants weren't checked, nor the effects of vacancies or strain.", "VASP's r²SCAN+rVV10 differs by 6% on 23 energies (of 36 meV per formula unit on average).", "In undoped crystals, on 33 energies (of 47 meV per formula unit on average), the differences from the RPA are 6% for r²SCAN+rVV10, 33% for r²SCAN, 13% for PBEsol, 35% for LDA and 50% for HSE06.", "A doped cell's stress-free phases are searched twice, the second time harder. So a lower form may remain.", "Another quasi-random arrangement of the dopants changed 84 energies between phases by 24% on average, and 28 meV per formula unit at most."], "energy_over_the_polar_phase_meV_per_formula_unit": {"monoclinic (P2₁/c)": {"r²SCAN+rVV10": 18.0, "r²SCAN": 1.5, "PBEsol": 5.0, "LDA": 23.2, "HSE06": -9.4, "methods_agree_on_the_sign": "no"}, "antipolar orthorhombic (Pbca)": {"r²SCAN+rVV10": -16.5, "r²SCAN": -13.1, "PBEsol": -13.4, "LDA": -14.9, "HSE06": -10.8, "methods_agree_on_the_sign": "yes"}, "tetragonal (P4₂/nmc)": {"r²SCAN+rVV10": 22.8, "r²SCAN": 26.2, "PBEsol": 22.5, "LDA": 8.3, "HSE06": 27.8, "methods_agree_on_the_sign": "yes"}, "best-oriented polar": {"r²SCAN+rVV10": 0.0, "r²SCAN": 0.0, "PBEsol": 0.0, "LDA": 0.0, "HSE06": 0.0, "methods_agree_on_the_sign": "too close to tell"}}, "lowest_of_these": {"r²SCAN+rVV10": "antipolar", "r²SCAN": "antipolar", "PBEsol": "antipolar", "LDA": "antipolar", "HSE06": "antipolar or monoclinic (within 2 meV)"}, "changes": {"from": "ZrO2, as a (011) film at 0% biaxial strain", "the monoclinic (P2₁/c) phase's energy over that of the polar phase in the film's named orientation, in meV per formula unit": {"r²SCAN+rVV10": -47.3, "r²SCAN": -47.9, "PBEsol": -46.5, "LDA": -48.1, "HSE06": -49.3, "methods_agree_on_the_sign": "yes"}, "the antipolar orthorhombic (Pbca) phase's energy over that of the polar phase in the film's named orientation, in meV per formula unit": {"r²SCAN+rVV10": -3.1, "r²SCAN": -3.8, "PBEsol": -2.6, "LDA": -2.0, "HSE06": -4.3, "methods_agree_on_the_sign": "too close to tell"}, "the tetragonal (P4₂/nmc) phase's energy over that of the polar phase in the film's named orientation, in meV per formula unit": {"r²SCAN+rVV10": -9.3, "r²SCAN": -7.9, "PBEsol": -10.2, "LDA": -14.4, "HSE06": -9.1, "methods_agree_on_the_sign": "yes"}, "the best-oriented polar phase's energy over that of the polar phase in the film's named orientation, in meV per formula unit": {"r²SCAN+rVV10": 0.0, "r²SCAN": 0.0, "PBEsol": 0.0, "LDA": 0.0, "HSE06": 0.0, "methods_agree_on_the_sign": "too close to tell"}, "the polar phase's gap, in eV": {"r²SCAN+rVV10": 0.03, "r²SCAN": 0.03, "PBEsol": 0.03, "LDA": 0.03, "HSE06": 0.03, "methods_agree_on_the_sign": "too close to tell"}, "the polar phase's last filled and first empty levels, in eV": {"HSE06": [0.02, 0.05]}}, "phases": {"polar orthorhombic (Pca2₁)": {"search": "PET-MAD relaxed 1 start, of which 1 kept this phase, and r²SCAN+rVV10 refined 1.", "r²SCAN+rVV10": {"a_b_c_A": [5.218, 5.063, 5.077], "angles_deg": [88.9, 90.0, 90.0], "volume_per_cation_site_A3": 33.52, "by_element": {"Zr": {"coordination": 6.8, "bond_A": 2.141, "bader_charge_e": 2.69}, "O": {"coordination": 3.4, "bond_A": 2.139, "bader_charge_e": -1.34}}, "mean_anion_shifts_from_fluorite_A": {"tetragonal_along_a": 0.351, "polar_along_c": 0.295, "antipolar_along_c": 0.285}, "mean_stress_in_the_plane_GPa": -3.8}, "r²SCAN": {"a_b_c_A": [5.233, 5.073, 5.09], "angles_deg": [88.9, 90.0, 90.0]}, "PBEsol": {"a_b_c_A": [5.204, 5.052, 5.065], "angles_deg": [88.9, 90.0, 90.0]}, "LDA": {"a_b_c_A": [5.161, 5.019, 5.026], "angles_deg": [88.9, 90.0, 90.0]}, "gap_eV": {"r²SCAN+rVV10": 4.43, "r²SCAN": 4.43, "PBEsol": 3.9, "LDA": 3.93, "HSE06": 5.55}}, "monoclinic (P2₁/c)": {"search": "PET-MAD relaxed 2 starts, of which 2 kept this phase, and r²SCAN+rVV10 refined 2.", "r²SCAN+rVV10": {"a_b_c_A": [5.218, 5.134, 5.409], "angles_deg": [84.6, 90.0, 90.0], "volume_per_cation_site_A3": 36.07, "by_element": {"Zr": {"coordination": 6.4, "bond_A": 2.145, "bader_charge_e": 2.69}, "O": {"coordination": 3.3, "bond_A": 2.148, "bader_charge_e": -1.34}}, "mean_stress_in_the_plane_GPa": 7.1}, "r²SCAN": {"a_b_c_A": [5.233, 5.145, 5.425], "angles_deg": [84.6, 90.0, 90.0]}, "PBEsol": {"a_b_c_A": [5.204, 5.126, 5.397], "angles_deg": [84.6, 90.0, 90.0]}, "LDA": {"a_b_c_A": [5.161, 5.094, 5.351], "angles_deg": [84.6, 90.0, 90.0]}, "gap_eV": {"r²SCAN+rVV10": 4.44, "r²SCAN": 4.45, "PBEsol": 3.88, "LDA": 3.88, "HSE06": 5.51}, "last_filled_and_first_empty_levels'_shifts_from_the_polar_phase_eV": {"HSE06": [-0.12, -0.16]}}, "antipolar orthorhombic (Pbca)": {"search": "PET-MAD relaxed 2 starts, of which 2 kept this phase, and r²SCAN+rVV10 refined 2.", "r²SCAN+rVV10": {"a_b_c_A": [5.218, 5.036, 5.079], "angles_deg": [89.2, 90.0, 90.0], "volume_per_cation_site_A3": 33.36, "by_element": {"Zr": {"coordination": 6.8, "bond_A": 2.144, "bader_charge_e": 2.69}, "O": {"coordination": 3.4, "bond_A": 2.142, "bader_charge_e": -1.34}}, "mean_stress_in_the_plane_GPa": -3.2}, "r²SCAN": {"a_b_c_A": [5.233, 5.046, 5.093], "angles_deg": [89.2, 90.0, 90.0]}, "PBEsol": {"a_b_c_A": [5.204, 5.026, 5.068], "angles_deg": [89.2, 90.0, 90.0]}, "LDA": {"a_b_c_A": [5.161, 4.993, 5.028], "angles_deg": [89.1, 90.0, 90.0]}, "gap_eV": {"r²SCAN+rVV10": 4.37, "r²SCAN": 4.36, "PBEsol": 3.82, "LDA": 3.84, "HSE06": 5.51}, "last_filled_and_first_empty_levels'_shifts_from_the_polar_phase_eV": {"HSE06": [-0.14, -0.18]}}, "tetragonal (P4₂/nmc)": {"search": "PET-MAD relaxed 3 starts, of which 3 kept this phase, and r²SCAN+rVV10 refined 1.", "r²SCAN+rVV10": {"a_b_c_A": [5.218, 5.069, 5.069], "angles_deg": [88.9, 90.0, 90.0], "volume_per_cation_site_A3": 33.51, "by_element": {"Zr": {"coordination": 6.6, "bond_A": 2.152, "bader_charge_e": 2.7}, "O": {"coordination": 3.3, "bond_A": 2.152, "bader_charge_e": -1.35}}, "mean_stress_in_the_plane_GPa": -1.2}, "r²SCAN": {"a_b_c_A": [5.233, 5.081, 5.081], "angles_deg": [88.9, 90.0, 90.0]}, "PBEsol": {"a_b_c_A": [5.204, 5.055, 5.055], "angles_deg": [89.0, 90.0, 90.0]}, "LDA": {"a_b_c_A": [5.161, 5.015, 5.015], "angles_deg": [89.1, 90.0, 90.0]}, "gap_eV": {"r²SCAN+rVV10": 4.6, "r²SCAN": 4.61, "PBEsol": 4.02, "LDA": 4.03, "HSE06": 5.7}, "last_filled_and_first_empty_levels'_shifts_from_the_polar_phase_eV": {"HSE06": [-0.18, -0.03]}}, "best-oriented polar": {"search": "PET-MAD relaxed 2 starts, of which 2 kept this phase, and r²SCAN+rVV10 refined 2.", "r²SCAN+rVV10": {"a_b_c_A": [5.218, 5.063, 5.077], "angles_deg": [88.9, 90.0, 90.0], "volume_per_cation_site_A3": 33.52, "by_element": {"Zr": {"coordination": 6.8, "bond_A": 2.141, "bader_charge_e": 2.69}, "O": {"coordination": 3.4, "bond_A": 2.139, "bader_charge_e": -1.34}}, "mean_stress_in_the_plane_GPa": -3.8}, "r²SCAN": {"a_b_c_A": [5.233, 5.073, 5.09], "angles_deg": [88.9, 90.0, 90.0]}, "PBEsol": {"a_b_c_A": [5.204, 5.052, 5.065], "angles_deg": [88.9, 90.0, 90.0]}, "LDA": {"a_b_c_A": [5.161, 5.019, 5.026], "angles_deg": [88.9, 90.0, 90.0]}, "gap_eV": {"r²SCAN+rVV10": 4.43, "r²SCAN": 4.43, "PBEsol": 3.9, "LDA": 3.93, "HSE06": 5.55}, "last_filled_and_first_empty_levels'_shifts_from_the_polar_phase_eV": {"HSE06": [0.0, 0.0]}}, "non-polar orthorhombic (Pbcn)": {"not_found": "It wasn't found without stress, so it wasn't tried as a film."}}, "r²SCAN+rVV10_structure_of_the_polar_phase": {"cell_A": [[10.436, 0.0, 0.0], [0.0, 10.125, 0.089], [0.0, 0.105, 10.152]], "fractional_positions": {"Zr": "0.0148 0.0086 0.0006; 0.0148 0.0086 0.5006; 0.9845 0.2414 0.2494; 0.9845 0.2414 0.7494; 0.0148 0.5086 0.0006; 0.0148 0.5086 0.5006; 0.9845 0.7414 0.2494; 0.9845 0.7414 0.7494; 0.2351 0.0086 0.2505; 0.2351 0.0086 0.7506; 0.2656 0.2414 0.9994; 0.2656 0.2414 0.4994; 0.2351 0.5086 0.2506; 0.2351 0.5086 0.7506; 0.2656 0.7414 0.9994; 0.2656 0.7414 0.4994; 0.5148 0.0086 0.0006; 0.5148 0.0086 0.5006; 0.4845 0.2414 0.2494; 0.4845 0.2414 0.7494; 0.5148 0.5086 0.0006; 0.5148 0.5086 0.5006; 0.4845 0.7414 0.2494; 0.4845 0.7414 0.7494; 0.7351 0.0086 0.2506; 0.7351 0.0086 0.7505; 0.7656 0.2414 0.9994; 0.7656 0.2414 0.4994; 0.7351 0.5086 0.2505; 0.7351 0.5086 0.7506; 0.7656 0.7414 0.9994; 0.7656 0.7414 0.4995", "O": "0.1326 0.1453 0.1259; 0.1174 0.1453 0.3759; 0.1326 0.1453 0.6259; 0.1174 0.1453 0.8759; 0.0659 0.4118 0.1827; 0.1840 0.4118 0.4328; 0.0659 0.4118 0.6827; 0.1840 0.4118 0.9328; 0.1326 0.6453 0.1259; 0.1174 0.6453 0.3759; 0.1326 0.6453 0.6259; 0.1174 0.6453 0.8759; 0.0659 0.9118 0.1827; 0.1840 0.9118 0.4328; 0.0659 0.9118 0.6827; 0.1840 0.9118 0.9328; 0.3830 0.1062 0.1261; 0.3669 0.1062 0.3761; 0.3830 0.1062 0.6261; 0.3669 0.1062 0.8761; 0.3153 0.3398 0.1815; 0.4347 0.3398 0.4314; 0.3153 0.3398 0.6815; 0.4347 0.3398 0.9314; 0.3830 0.6062 0.1261; 0.3669 0.6062 0.3761; 0.3830 0.6062 0.6261; 0.3669 0.6062 0.8761; 0.3153 0.8398 0.1815; 0.4347 0.8398 0.4314; 0.3153 0.8398 0.6815; 0.4347 0.8398 0.9314; 0.6326 0.1453 0.1259; 0.6174 0.1453 0.3759; 0.6326 0.1453 0.6259; 0.6174 0.1453 0.8759; 0.5659 0.4118 0.1827; 0.6840 0.4118 0.4328; 0.5659 0.4118 0.6827; 0.6840 0.4118 0.9328; 0.6326 0.6453 0.1259; 0.6174 0.6453 0.3759; 0.6326 0.6453 0.6259; 0.6174 0.6453 0.8759; 0.5659 0.9118 0.1827; 0.6840 0.9118 0.4328; 0.5659 0.9118 0.6827; 0.6840 0.9118 0.9328; 0.8830 0.1062 0.1261; 0.8669 0.1062 0.3761; 0.8830 0.1062 0.6261; 0.8669 0.1062 0.8761; 0.8153 0.3398 0.1815; 0.9347 0.3398 0.4314; 0.8153 0.3398 0.6815; 0.9347 0.3398 0.9314; 0.8830 0.6062 0.1261; 0.8669 0.6062 0.3761; 0.8830 0.6062 0.6261; 0.8669 0.6062 0.8761; 0.8153 0.8398 0.1815; 0.9347 0.8398 0.4314; 0.8153 0.8398 0.6815; 0.9347 0.8398 0.9314"}}, "run_times": ["one phase's search with PET-MAD, and its r²SCAN+rVV10 relaxations in our DFT code, 5 runs (96 atoms): 53 to 155 s each on 4 vCPUs (AMD EPYC).", "tighter r²SCAN+rVV10 relaxations of the phases in our DFT code, 6 runs (96 atoms): 40 to 63 s each on 8 vCPUs (AMD EPYC, AMD EPYC 9755).", "one phase's r²SCAN+rVV10 relaxations in our DFT code as a clamped film, with starts and steps from PET-MAD, 5 runs (96 atoms): 46 to 153 s each on 8 vCPUs (AMD EPYC, AMD EPYC 9755, Intel Xeon).", "r²SCAN+rVV10 single points in our DFT code, with a search for lower electronic states and Bader charges (96 atoms): 1,531 s on 8 vCPUs (AMD EPYC 9755).", "the phases, bands and saddle relaxed again in r²SCAN, in our DFT code, with steps from PET-MAD (96 atoms): 1,245 s on 8 vCPUs (AMD EPYC 9755).", "tighter r²SCAN relaxations of the phases in our DFT code (96 atoms): 233 s on 8 vCPUs (AMD EPYC 9755).", "r²SCAN single points in our DFT code, with a search for lower electronic states (96 atoms): 586 s on 8 vCPUs (AMD EPYC 9755).", "the phases, bands and saddle relaxed again in PBEsol, in our DFT code, with steps from PET-MAD (96 atoms): 1,084 s on 8 vCPUs (AMD EPYC 9755).", "tighter PBEsol relaxations of the phases in our DFT code (96 atoms): 128 s on 8 vCPUs (AMD EPYC 9755).", "PBEsol single points in our DFT code, with a search for lower electronic states (96 atoms): 143 s on 8 vCPUs (AMD EPYC 9755).", "the phases, bands and saddle relaxed again in LDA, in our DFT code, with steps from PET-MAD (96 atoms): 1,319 s on 8 vCPUs (AMD EPYC 9755).", "tighter LDA relaxations of the phases in our DFT code (96 atoms): 130 s on 8 vCPUs (AMD EPYC 9755).", "LDA single points in our DFT code, with a search for lower electronic states (96 atoms): 137 s on 8 vCPUs (AMD EPYC 9755).", "HSE06 single points in our DFT code, with a search for lower electronic states (96 atoms): 54 s on one H100."]}